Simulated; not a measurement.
{"series": "Al(CH3CH(CH2)CH3)(hfac)* → Al(CH3CH(CH2)CH3)* + hfac* (CH3CH(CH2)CH3 is isobutyl, C4H9) (hfac is hexafluoroacetylacetonate, C5HO2F6), on the clean faces of conductors", "what_changes": "the face", "about": "These values are gathered from the members' own records, and the series may have further members that aren't given here. A pair of members is compared in the methods that have both. The methods disagree on it if two put it in opposite orders, each by more than any stated margin, and it's otherwise too close to tell if one is within that margin. Signs are counted likewise. A percentage is null where the mean size is within the margin. Agreement between methods doesn't show that they're right.", "quantities": [{"quantity": "the reaction's energy, in eV", "methods_and_checks": ["Plane-wave PAW DFT. rev-vdW-DF2 made the structures and vibrations, from starts that learned potentials proposed, and r²SCAN+rVV10, optB88-vdW and RPBE are single points on those structures. optB88-vdW is close kin to rev-vdW-DF2, so their agreement shows little, and RPBE has no dispersion, so it binds large fragments too weakly. A star marks what is adsorbed. Each fragment is alone in its cell on a clean face, where a film that grows is crowded and rough. Energies are electronic, with no zero-point energy unless they say so. Against 9 binding energies of H, O and small molecules on Ru, Rh and Ir, derived from measurements, the mean absolute error was 0.33 eV (29% of the mean size) in rev-vdW-DF2, 0.49 (43%) in r²SCAN+rVV10, 0.33 (29%) in optB88-vdW and 0.29 (25%) in RPBE. In rev-vdW-DF2, all of them were too strong. RPBE's error is mostly that of NH₃ and two alkanes, which it binds too weakly or not at all. In rev-vdW-DF2, 7 differences between them of over 0.2 eV (0.61 on average) were 25% off, and 100% had the right sign. So rev-vdW-DF2 missed our pass mark (0.2 eV and 25%, with differences under 50% off and 85% right in sign). Trends between faces are barely tested. No measured case had a halogen, a precursor or a large ligand, or was on Mo or a compound. In all 26 whole reactions that were checked against tabulated enthalpies (of metal halides, carbonyls and RuO₄), all four methods put the way from the gaseous precursor to the film too far uphill, by a mean 1.6 to 1.9 eV a molecule (47% to 57% of the mean size). Their spread doesn't show this error, and how it's shared among the steps is unknown."], "members": [{"member": "η₂-CuAl(001)", "rev-vdW-DF2": 1.25, "r²SCAN+rVV10": 1.61, "optB88-vdW": 1.23, "RPBE": 0.83}, {"member": "θ-CuAl₂(001)", "note": "hfac* moves an atom of the slab by 0.89 Å, so it doesn't simply lie on the face as that was cut.", "rev-vdW-DF2": 0.45, "r²SCAN+rVV10": 0.56, "optB88-vdW": 0.46, "RPBE": 0.38}, {"member": "θ-CuAl₂(101)", "note": "hfac* moves an atom of the slab by 0.81 Å, so it doesn't simply lie on the face as that was cut.", "rev-vdW-DF2": 0.92, "r²SCAN+rVV10": 0.83, "optB88-vdW": 1.08, "RPBE": 1.03}], "agreement": {"margin": 0.05, "all methods but RPBE": {"on_each_member's_sign": {"agree": 3, "disagree": 0}, "on_each_pair's_order": {"agree": 3, "disagree": 0}}, "all methods": {"on_each_member's_sign": {"agree": 3, "disagree": 0}, "on_each_pair's_order": {"agree": 2, "disagree": 1}}, "r²SCAN+rVV10 against rev-vdW-DF2": {"on_each_member's_sign": {"agree": 3, "disagree": 0}, "on_each_pair's_order": {"agree": 3, "disagree": 0}, "mean_difference": 0.127, "mean_absolute_difference_as_percent_of_the_mean_size": 21.4, "mean_absolute_difference_in_changes_between_members_as_percent_of_their_mean_size": 56.3}, "optB88-vdW against rev-vdW-DF2": {"on_each_member's_sign": {"agree": 3, "disagree": 0}, "on_each_pair's_order": {"agree": 3, "disagree": 0}, "mean_difference": 0.05, "mean_absolute_difference_as_percent_of_the_mean_size": 7.3, "mean_absolute_difference_in_changes_between_members_as_percent_of_their_mean_size": 22.5}, "RPBE against rev-vdW-DF2": {"on_each_member's_sign": {"agree": 3, "disagree": 0}, "on_each_pair's_order": {"agree": 2, "disagree": 1}, "mean_difference": -0.127, "mean_absolute_difference_as_percent_of_the_mean_size": 22.9, "mean_absolute_difference_in_changes_between_members_as_percent_of_their_mean_size": 66.2}}}, {"quantity": "the barrier, as the rise from the reactants to the highest of them, the top and the products, in eV", "methods_and_checks": ["Plane-wave PAW DFT. rev-vdW-DF2 made the structures and vibrations, from starts that learned potentials proposed, and r²SCAN+rVV10, optB88-vdW and RPBE are single points on those structures. optB88-vdW is close kin to rev-vdW-DF2, so their agreement shows little, and RPBE has no dispersion, so it binds large fragments too weakly. A star marks what is adsorbed. Each fragment is alone in its cell on a clean face, where a film that grows is crowded and rough. Energies are electronic, with no zero-point energy unless they say so. Against 15 barriers of small molecules on Ru, Rh, Ir and NiAl, derived from measurements (three are those of functionals that match molecular beams, one of them RPBE), the mean absolute error was 0.41 eV (46% of the mean size) in rev-vdW-DF2, 0.50 (55%) in r²SCAN+rVV10, 0.35 (39%) in optB88-vdW and 0.16 (18%) in RPBE. On average rev-vdW-DF2 put the 7 from the gas 0.56 eV (77%) too low, the 5 splittings on the surface 0.29 eV (31%) too low and the 3 recombinations 0.28 eV (22%) too high. In rev-vdW-DF2, 29 differences between them of over 0.2 eV (0.87 on average) were 58% off, and 86% had the right sign. So rev-vdW-DF2 missed our pass mark (0.2 eV and 25%, with differences under 50% off and 85% right in sign). RPBE met it. Trends between faces are barely tested. No measured case had a halogen, a precursor or a large ligand, or was on Mo or a silicide. In all 26 whole reactions that were checked against tabulated enthalpies (of metal halides, carbonyls and RuO₄), all four methods put the way from the gaseous precursor to the film too far uphill, by a mean 1.6 to 1.9 eV a molecule (47% to 57% of the mean size). Their spread doesn't show this error, and how it's shared among the steps is unknown."], "members": [{"member": "η₂-CuAl(001)", "note": "Further bonds part past its top. ", "rev-vdW-DF2": 1.84, "r²SCAN+rVV10": 2.1, "optB88-vdW": 1.83, "RPBE": 1.63}, {"member": "θ-CuAl₂(001)", "note": "hfac* moves an atom of the slab by 0.89 Å, so it doesn't simply lie on the face as that was cut. ", "rev-vdW-DF2": 1.31, "r²SCAN+rVV10": 1.47, "optB88-vdW": 1.37, "RPBE": 1.18}, {"member": "θ-CuAl₂(101)", "note": "hfac* moves an atom of the slab by 0.81 Å, so it doesn't simply lie on the face as that was cut. On a rigid slab the saddle has no imaginary mode, so its lowest one is left out of the rates.", "rev-vdW-DF2": 1.33, "r²SCAN+rVV10": 1.4, "optB88-vdW": 1.39, "RPBE": 1.24}], "agreement": {"margin": 0.05, "all methods but RPBE": {"on_each_member's_sign": {"agree": 3, "disagree": 0}, "on_each_pair's_order": {"agree": 2, "disagree": 0, "too_close_to_tell": 1}}, "all methods": {"on_each_member's_sign": {"agree": 3, "disagree": 0}, "on_each_pair's_order": {"agree": 2, "disagree": 1}}, "r²SCAN+rVV10 against rev-vdW-DF2": {"on_each_member's_sign": {"agree": 3, "disagree": 0}, "on_each_pair's_order": {"agree": 2, "disagree": 0, "too_close_to_tell": 1}, "mean_difference": 0.163, "mean_absolute_difference_as_percent_of_the_mean_size": 10.9, "mean_absolute_difference_in_changes_between_members_as_percent_of_their_mean_size": 35.8}, "optB88-vdW against rev-vdW-DF2": {"on_each_member's_sign": {"agree": 3, "disagree": 0}, "on_each_pair's_order": {"agree": 2, "disagree": 0, "too_close_to_tell": 1}, "mean_difference": 0.0367, "mean_absolute_difference_as_percent_of_the_mean_size": 2.9, "mean_absolute_difference_in_changes_between_members_as_percent_of_their_mean_size": 13.2}, "RPBE against rev-vdW-DF2": {"on_each_member's_sign": {"agree": 3, "disagree": 0}, "on_each_pair's_order": {"agree": 2, "disagree": 0, "too_close_to_tell": 1}, "mean_difference": -0.143, "mean_absolute_difference_as_percent_of_the_mean_size": 9.6, "mean_absolute_difference_in_changes_between_members_as_percent_of_their_mean_size": 22.6}}}]}